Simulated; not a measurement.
{"formula": "DyCu3S3", "space_group": "R-3", "property": "relaxed structure and formation energy", "method": {"name": "r²SCAN", "program": "our DFT code", "known_error": "On compounds of trivalent lanthanides with 4f in the core in our tests, it missed measured volumes by 1.5% and five formation enthalpies by 0.1 eV per atom on average. Its competing phases and elements may have used any of our builds. Put on one zero, their energies agreed within 0.13 meV per atom in nine of ten, but about one magnetic run in fifty ended in another state."}, "notes": ["A learned potential took the relaxation's first steps, and DFT finished it. No distortion of lower symmetry was looked for, except any that an order of spins or orbitals brings, so the crystal may be unstable against one.", "The hull is built from a list of measured and predicted phases of these elements, in the same method. Most of those were relaxed by a learned potential and then loosely by DFT, which in a few left the potential's cell as it was.", "The relaxed crystal is itself among the listed phases, one from the Materials Project.", "Dy is calculated as trivalent, with its 4f electrons held in the core, so their moment and levels are left out. Its PAW file is pslibrary's, regenerated with an added f projector that was set by agreement with VASP.", "Holding 4f in the core leaves false steps in formation energy from one lanthanide to the next. The energy above the hull mostly cancels these steps. A frozen 4f shell overstates the lanthanides' contraction. In our r²SCAN tests against measured cells, insulators' volumes were typically 2% too large with Pr or Nd and 1 to 2% too small with Dy to Tm, against 0.5% too large with Y, La or Lu.", "r²SCAN puts Cu's and Ag's filled d levels too high, so such a compound's gap is typically 0.6 to 1.1 eV too narrow, and can close."], "structure": {"cell": {"a": 6.654, "c": 19.056}, "sites": [["Dy", "6c", 0, 0, 0.1665], ["Cu", "18f", 0.0005, 0.339, 0.6231], ["S", "18f", 0.0009, 0.3332, 0.4159]], "relaxed_in": "r²SCAN", "before_relaxation": {"source": "a calculated one from the Materials Project", "space_group": "R-3", "cell": {"a": 6.648, "c": 19.024}, "sites": [["Dy", "6c", 0, 0, 0.1665], ["Cu", "18f", 0.0005, 0.3416, 0.6231], ["S", "18f", 0.0009, 0.3319, 0.416]]}}, "values": {"formation_energy_eV_per_atom": -1.021, "energy_above_hull_meV_per_atom": 0, "band_gap_eV": 1.5, "gap_is_direct": false, "least_direct_gap_eV": 1.73, "density_g_per_cm3": 6.13, "volume_Å3_per_atom": 17.4, "magnetic_order_without_4f_moments": "none", "dimensions_of_bonding": 3, "is_polar": false, "nearest_neighbours_Å": {"Cu–S": 2.31, "Dy–S": 2.74}, "neighbours": {"Dy": "6 S at 2.74 Å and 6 Cu (3 at 3.21 and 3 at 3.22 Å) [DyS₆ octahedron]", "Cu": "4 S at 2.31 to 2.40 Å, 3 Cu (2 at 2.76 and 1 at 2.80 Å) and 2 Dy at 3.21 and 3.22 Å [CuS₄ tetrahedron]", "S": "4 Cu at 2.31 to 2.40 Å and 2 Dy at 2.74 Å"}, "shortest_distances_of_other_pairs_Å": {"Dy–Dy": 3.84}, "lowest_mixture_of_other_formulas": [{"formula": "DyCuS2", "space_group": "P2_1/c", "share_of_atoms": 0.571, "formation_energy_eV_per_atom": -1.614, "structure_is_by_analogy": true}, {"formula": "Cu3S2", "space_group": "P-42_1m", "share_of_atoms": 0.357, "formation_energy_eV_per_atom": -0.267, "structure_is_by_analogy": true}, {"formula": "Cu", "share_of_atoms": 0.071}], "energy_above_that_mixture_meV_per_atom": -4}, "measured": ["Measured on Cu3DyS3 (trigonal, P-3): band gap 1.6 eV (conductivity).", "Measured on Cu3DyS3 (trigonal, P-3): density 5.99 g/cm³ (X-ray).", "Measured on Cu3DyS3 (trigonal, P-3): density 5.94 g/cm³ (pycnometric)."], "notes_on_the_results": {"notes": ["Through its 6 S, Dy shares edges with 3 Dy and 6 Cu, and corners with 12 Cu. Through its 4 S, Cu shares edges with 2 Dy and 3 Cu, and corners with 4 Dy and 6 Cu (Cu–S–Cu 109 to 112°).", "The formation energy is relative to hcp Dy (taken without spin, though weak 5d moments would lower that metal by about 20 meV per atom in r²SCAN with 4f frozen), fcc Cu and orthorhombic S₈.", "An estimate puts this formula's other structure higher. It rests on a stored DFT result in VASP's r²SCAN, shifted by a fit to the scale of our DFT code's r²SCAN. Only the shift depends on a structure that a learned potential relaxed. The nearest is in space group P-31m, and is estimated to lie about 5 meV per atom higher.", "No moments survive from a start with parallel spins.", "The band gap is indirect, from Γ to the zone-boundary point k = (0.5, 0, 0.5). The least direct gap lies at Γ. Here k is in the reciprocal axes of the conventional cell."]}, "run_times": {"relaxation_and_ground_state": ["The learned potential PET-OMat, first guess at the structure, which DFT may not use (14 atoms): 9 s on 4 vCPUs (AMD EPYC).", "Our DFT code, r²SCAN single point, 2 runs (14 atoms): 13 s (50 k-points, spin-polarised) and 32 s (196 k-points) on 4 vCPUs (Intel Xeon).", "Our DFT code, r²SCAN relaxation (14 atoms, 50 k-points, 5 steps): 9 s on 4 vCPUs (Intel Xeon 6975P-C).", "Our DFT code, r²SCAN single point with band energies, 2 runs (14 atoms, 50 k-points): 17 s (bands at 40 k-points) and 35 s (bands at 64 k-points) on 4 vCPUs.", "Together these used 7.7 vCPU-minutes."]}}